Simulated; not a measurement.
{"material": "amorphous SiO₂/largely crystalline HfO₂ with an oxide layer of 75% P and 25% Pr", "family": "dipole layers between amorphous silica and largely crystalline hafnia", "design": {"dopant": "P", "codopant": "Pr", "share": 25}, "added_cations_1e14_per_cm2": {"P": 5.44, "Pr": 1.81}, "method": "Learned potentials made this structure. NEP89 quenched the two films, and PET-MAD relaxed them, and then, with every mass set to 25 u, melted the middle of the stack at 5000 K, held it at 3200 K for 4.5 ps, cooled it to 1400 K in 9 ps and then to 100 K, and relaxed it. r²SCAN in our DFT code at 500 eV (PAW, Γ point, dipole correction) then relaxed it for up to 12 steps, towards 0.12 eV/Å. Atoms tagged 0 stayed where the potentials put them, and those tagged 2 moved as one body. The undoped stacks' and crystalline oxides' values were calculated beforehand in our DFT code, with the same PAW files. A threshold shift is the vacuum step of a blank, which is the same stack with a layer of HfO₂, less this stack's. The learned potential is poor for open 4f shells, so it melted La in place of Pr, and only the DFT relaxation tells the two apart. There Pr is trivalent, with its 4f electrons held in the core, so their levels are left out of the gap. In trials with P alone, no chain of bonds joined the silica to the hafnia in 3 of 16 cells. The shift of such a cell is that of two separate faces with the oxide between them, and not of a bonded gate stack.", "check_against_measurements": "This method missed its check: for six elements, differences between mean shifts were 0.32 V off, where 0.25 was allowed and predicting no change gives 0.44. That supports a large change's direction, and not its size. The other quantities are unchecked. No measured shift was compared for P. No measured shift was compared for Pr.", "limits": "There is no silicon channel, gate metal or fixed charge, and the layer was put at the interface by hand. The potentials have no explicit long-range electrostatics. PET-MAD's energies favour large dipoles more than r²SCAN's do, so it probably exaggerates differences between layers. The slab's free faces can set its gap. The melt's height is fixed by an assumed volume for each oxide, which the added thickness mostly repeats.", "note": "This is one small glass. Its step scatters from glass to glass by 0.6 to 1.2 V, depending on the layer, so only the mean of many is a prediction. A state's shares are as our DFT code divides it among the atoms, and another division would give other shares.", "caution": "Some of these results are doubtful; see the notes after them.", "zero_of_the_shifts": "The blank only adds HfO₂ to HfO₂, which should shift nothing, yet its vacuum step lies 0.26 ± 0.05 V from that of the stack with no layer, for an unknown cause. So the zero of these shifts is unsure by about that much, and those from the blank were mostly more negative than the measured ones.", "threshold_shift_of_all_cells_V": {"mean": -0.481, "standard_error": 0.098, "cells": 127, "mean_from_the_stack_with_no_layer": -0.208}, "r2SCAN": {"vacuum_step_hafnia_less_silica_eV": 1.411, "slab_gap_eV": 1.699, "highest_filled_state_shares": {"O": 0.94, "Si": 0.0, "Hf": 0.06, "P": 0.0, "Pr": 0.0}, "lowest_empty_state_shares": {"O": 0.57, "Si": 0.42, "Hf": 0.0, "P": 0.0, "Pr": 0.0}, "threshold_shift_V": -2.159, "largest_force_left_eV_per_angstrom": 0.102, "dopants": {"P": {"effective_coordination_number": 3.91, "oxygen_bond_angstrom": 1.541, "share_of_its_oxygens_on_Si": 0.13, "share_of_its_oxygens_on_Hf": 0.57}, "Pr": {"effective_coordination_number": 6.04, "oxygen_bond_angstrom": 2.44, "share_of_its_oxygens_on_Si": 0.21, "share_of_its_oxygens_on_Hf": 0.36}}, "Si_O_Si_bridges": 45, "oxygens_on_one_Si": 5, "O_O_bonds": 0}, "structure_from_the_learned_potentials": {"cell_angstrom": [10.5, 10.5, 30.0], "elements": "O Si Si O Si Si O O O O O O O O Si Si O Si O O Si O Si O O O O O O O O O Si Si Si Si O Si O O O O O O O O O Si Si Si O O Si O Si Si Si O O Si O Si O O O O O O O O Si O O O O Hf O Hf Hf O O Hf O O Hf O O O O O O O O O Hf O O O O Hf Hf O Hf Hf Hf O O Hf O Hf O O Hf Hf Hf O Hf O Hf Hf O Hf O O O O O O O O O O O O Hf O O Hf O O Hf Hf O O O O P O O O O O O Pr O P O O O P O O O P O P O O Pr P", "tags": "00111101010010011110101010000111100000111001111110000100010111100000100121211221211121122222111212121221122221222221121211111112212111122221121211111111111111111111111111", "positions_angstrom": [[3.792, 8.636, 7.635], [7.759, 6.128, 5.902], [9.912, 1.184, 9.45], [7.476, 7.47, 11.487], [0.196, 8.619, 8.997], [2.937, 0.121, 11.948], [2.529, 9.743, 5.706], [4.005, 5.192, 9.814], [0.84, 8.974, 7.509], [9.698, 7.362, 8.942], [9.82, 1.981, 8.037], [0.315, 0.647, 6.017], [1.316, 8.213, 10.18], [5.934, 2.507, 5.611], [5.158, 8.145, 8.376], [5.903, 0.37, 11.926], [7.859, 9.984, 15.195], [3.31, 0.706, 8.866], [4.375, 0.673, 12.418], [5.305, 6.587, 7.994], [0.779, 2.253, 11.863], [7.894, 6.068, 7.513], [4.617, 5.462, 11.316], [7.062, 10.428, 5.566], [6.562, 3.107, 9.583], [6.581, 5.103, 5.454], [7.075, 1.338, 7.764], [5.059, 8.904, 5.328], [7.426, 7.683, 5.493], [5.3, 8.495, 9.917], [6.035, 9.317, 12.302], [5.984, 0.663, 10.322], [7.349, 4.211, 10.512], [0.003, 4.905, 6.041], [1.467, 10.311, 6.79], [2.9, 5.617, 5.835], [6.392, 8.9, 7.633], [5.436, 4.038, 5.919], [3.619, 4.714, 12.319], [4.76, 6.993, 11.8], [8.093, 3.508, 11.76], [0.161, 3.307, 5.887], [8.515, 2.015, 5.715], [6.148, 4.99, 11.208], [1.86, 1.184, 12.452], [0.639, 1.864, 10.272], [10.069, 10.067, 9.373], [8.416, 1.951, 11.888], [6.169, 1.648, 9.055], [7.073, 1.446, 6.145], [10.377, 5.223, 7.64], [4.625, 1.343, 8.343], [3.629, 8.592, 5.999], [8.526, 4.996, 9.706], [6.535, 8.962, 5.994], [9.963, 1.967, 6.417], [4.356, 5.309, 8.258], [1.198, 3.804, 11.918], [9.2, 5.596, 5.32], [2.06, 4.946, 12.763], [2.997, 0.174, 10.28], [5.994, 7.965, 11.349], [8.581, 1.384, 10.352], [1.372, 5.433, 5.367], [4.016, 4.548, 5.248], [2.956, 5.472, 7.46], [5.168, 4.098, 7.534], [2.117, 0.875, 7.864], [9.869, 1.839, 12.596], [3.246, 7.139, 5.427], [9.157, 5.873, 8.492], [7.178, 1.148, 12.577], [4.314, 7.449, 24.752], [6.497, 9.529, 18.846], [0.817, 10.263, 24.707], [9.509, 10.364, 20.662], [5.605, 1.765, 19.726], [0.816, 3.643, 23.217], [4.317, 8.895, 23.23], [7.633, 8.074, 17.171], [6.068, 5.058, 22.736], [2.585, 9.756, 20.507], [9.411, 6.491, 18.972], [4.431, 3.834, 21.086], [4.316, 3.642, 23.22], [7.408, 5.618, 16.841], [0.667, 6.449, 20.73], [6.068, 10.308, 22.746], [0.815, 5.009, 24.692], [7.814, 10.262, 24.707], [7.818, 5.01, 24.692], [2.566, 5.057, 22.736], [7.786, 3.855, 20.958], [7.762, 9.112, 21.085], [7.456, 2.537, 19.279], [7.814, 2.205, 24.748], [7.91, 1.113, 20.608], [7.814, 7.45, 24.751], [7.701, 1.368, 17.702], [6.065, 6.305, 24.322], [6.093, 10.462, 20.569], [4.314, 2.203, 24.75], [0.816, 8.896, 23.233], [0.585, 7.761, 19.174], [2.706, 5.871, 20.705], [2.567, 2.528, 22.935], [9.566, 7.782, 22.941], [7.816, 8.896, 23.231], [9.565, 10.309, 22.751], [5.993, 5.365, 20.711], [6.065, 7.782, 22.94], [2.565, 10.309, 22.748], [9.565, 6.303, 24.322], [9.564, 1.061, 24.332], [2.566, 6.304, 24.322], [2.992, 1.104, 20.048], [9.649, 5.049, 20.581], [0.816, 2.205, 24.747], [7.81, 7.818, 19.351], [6.065, 1.057, 24.329], [2.621, 7.0, 15.255], [3.638, 2.841, 19.482], [1.422, 7.054, 17.395], [9.437, 9.08, 19.118], [2.555, 7.756, 19.861], [0.1, 1.374, 19.928], [1.572, 2.962, 18.552], [9.565, 2.53, 22.937], [4.32, 10.261, 24.704], [4.176, 2.658, 17.544], [4.317, 5.008, 24.693], [4.464, 9.363, 21.09], [0.695, 9.202, 21.142], [0.711, 3.949, 21.14], [1.477, 10.489, 16.939], [9.567, 5.057, 22.735], [6.064, 2.529, 22.936], [7.814, 3.644, 23.218], [2.566, 7.783, 22.94], [1.449, 9.74, 18.722], [6.917, 10.308, 16.855], [2.566, 1.06, 24.33], [7.704, 6.429, 20.833], [0.816, 7.449, 24.751], [2.792, 1.201, 16.101], [4.22, 2.986, 15.136], [0.213, 2.301, 18.694], [4.912, 5.466, 16.814], [2.532, 9.038, 12.196], [9.544, 3.345, 18.883], [6.077, 6.6, 18.779], [0.042, 1.42, 17.427], [3.11, 4.863, 19.068], [2.725, 4.806, 16.375], [3.027, 9.003, 16.776], [4.182, 1.911, 16.178], [9.134, 6.925, 15.435], [0.09, 8.426, 12.399], [6.748, 7.262, 14.955], [6.087, 5.485, 17.71], [0.852, 8.929, 15.804], [4.52, 6.525, 21.145], [6.294, 4.25, 18.648], [1.366, 8.013, 11.769], [5.263, 0.81, 16.189], [7.763, 7.002, 16.046], [1.764, 6.542, 12.06], [1.758, 4.74, 14.277], [8.382, 8.458, 13.612], [2.041, 7.952, 16.252]]}, "structure_after_r2SCAN": {"cell_angstrom": [10.5, 10.5, 30.0], "elements": "O Si Si O Si Si O O O O O O O O Si Si O Si O O Si O Si O O O O O O O O O Si Si Si Si O Si O O O O O O O O O Si Si Si O O Si O Si Si Si O O Si O Si O O O O O O O O Si O O O O Hf O Hf Hf O O Hf O O Hf O O O O O O O O O Hf O O O O Hf Hf O Hf Hf Hf O O Hf O Hf O O Hf Hf Hf O Hf O Hf Hf O Hf O O O O O O O O O O O O Hf O O Hf O O Hf Hf O O O O P O O O O O O Pr O P O O O P O O O P O P O O Pr P", "tags": "00111101010010011110101010000111100000111001111110000100010111100000100121211221211121122222111212121221122221222221121211111112212111122221121211111111111111111111111111", "positions_angstrom": [[3.792, 8.636, 7.635], [7.759, 6.128, 5.902], [9.923, 1.156, 9.45], [7.483, 7.464, 11.086], [0.228, 8.6, 8.989], [2.979, 0.06, 11.948], [2.529, 9.743, 5.706], [4.047, 5.174, 9.814], [0.84, 8.974, 7.509], [9.724, 7.349, 8.936], [9.82, 1.981, 8.037], [0.315, 0.647, 6.017], [1.468, 8.179, 10.018], [5.934, 2.507, 5.611], [5.158, 8.145, 8.376], [5.954, 0.36, 11.922], [8.17, 10.063, 14.642], [3.302, 0.741, 8.884], [4.422, 0.565, 12.422], [5.305, 6.587, 7.994], [0.838, 2.207, 11.831], [7.894, 6.068, 7.513], [4.65, 5.457, 11.335], [7.062, 10.428, 5.566], [6.584, 3.108, 9.574], [6.581, 5.103, 5.454], [7.075, 1.338, 7.764], [5.059, 8.904, 5.328], [7.426, 7.683, 5.493], [5.195, 8.555, 9.894], [6.201, 9.301, 12.206], [5.989, 0.659, 10.308], [7.374, 4.206, 10.522], [0.003, 4.905, 6.041], [1.467, 10.311, 6.79], [2.9, 5.617, 5.835], [6.392, 8.9, 7.633], [5.436, 4.038, 5.919], [3.622, 4.738, 12.309], [4.818, 6.999, 11.754], [8.176, 3.527, 11.733], [0.161, 3.307, 5.887], [8.515, 2.015, 5.715], [6.166, 4.945, 11.238], [1.889, 1.115, 12.443], [0.684, 1.778, 10.245], [10.064, 10.034, 9.36], [8.462, 1.968, 11.899], [6.17, 1.651, 9.062], [7.073, 1.446, 6.145], [10.377, 5.223, 7.64], [4.625, 1.343, 8.343], [3.629, 8.592, 5.999], [8.539, 4.971, 9.676], [6.535, 8.962, 5.994], [9.963, 1.967, 6.417], [4.356, 5.309, 8.258], [1.285, 3.748, 11.747], [9.2, 5.596, 5.32], [2.043, 4.908, 12.682], [3.022, 0.187, 10.283], [6.011, 7.975, 11.235], [8.608, 1.369, 10.361], [1.372, 5.433, 5.367], [4.016, 4.548, 5.248], [2.956, 5.472, 7.46], [5.168, 4.098, 7.534], [2.117, 0.875, 7.864], [9.925, 1.838, 12.571], [3.246, 7.139, 5.427], [9.157, 5.873, 8.492], [7.172, 1.226, 12.537], [4.67, 7.487, 24.12], [6.849, 9.564, 18.223], [1.173, 10.301, 24.076], [9.859, 10.417, 20.035], [5.922, 1.781, 19.091], [1.172, 3.681, 22.586], [4.673, 8.933, 22.598], [7.982, 8.053, 16.572], [6.424, 5.096, 22.104], [2.937, 9.807, 19.876], [9.776, 6.521, 18.341], [4.792, 3.865, 20.46], [4.671, 3.68, 22.588], [7.652, 5.591, 16.256], [1.0, 6.514, 20.137], [6.424, 10.346, 22.114], [1.171, 5.046, 24.06], [8.17, 10.3, 24.075], [8.174, 5.047, 24.061], [2.922, 5.095, 22.105], [8.136, 3.91, 20.307], [8.125, 9.167, 20.447], [7.781, 2.598, 18.655], [8.169, 2.243, 24.116], [8.259, 1.163, 19.936], [8.169, 7.487, 24.119], [7.994, 1.454, 17.051], [6.421, 6.342, 23.69], [6.454, 10.496, 19.956], [4.67, 2.241, 24.119], [1.172, 8.934, 22.601], [0.938, 7.804, 18.566], [3.037, 5.926, 20.121], [2.923, 2.566, 22.303], [9.922, 7.82, 22.309], [8.172, 8.934, 22.599], [9.921, 10.346, 22.119], [6.331, 5.42, 20.103], [6.421, 7.82, 22.308], [2.921, 10.347, 22.116], [9.921, 6.341, 23.691], [9.92, 1.099, 23.7], [2.921, 6.342, 23.69], [3.269, 1.18, 19.433], [10.01, 5.088, 19.963], [1.172, 2.243, 24.115], [8.173, 7.853, 18.723], [6.421, 1.095, 23.697], [2.856, 6.925, 14.57], [4.019, 2.853, 18.88], [1.788, 7.043, 16.776], [9.797, 9.126, 18.486], [2.899, 7.794, 19.242], [0.446, 1.405, 19.234], [1.858, 3.034, 17.812], [9.921, 2.568, 22.305], [4.676, 10.299, 24.072], [4.43, 2.705, 16.888], [4.673, 5.046, 24.061], [4.811, 9.428, 20.443], [1.049, 9.255, 20.487], [1.064, 3.988, 20.48], [1.761, 10.463, 16.265], [9.922, 5.095, 22.103], [6.42, 2.567, 22.304], [8.17, 3.682, 22.586], [2.922, 7.821, 22.308], [1.841, 9.762, 18.045], [7.208, 10.379, 16.285], [2.922, 1.097, 23.698], [8.044, 6.485, 20.2], [1.172, 7.487, 24.12], [3.088, 1.185, 15.464], [4.511, 2.963, 14.46], [0.523, 2.325, 17.996], [5.156, 5.505, 16.231], [2.615, 8.959, 12.104], [9.847, 3.352, 18.2], [6.375, 6.648, 18.168], [0.354, 1.411, 16.749], [3.409, 4.881, 18.487], [2.944, 4.805, 16.069], [3.337, 8.978, 16.011], [4.458, 1.931, 15.533], [9.312, 6.849, 14.766], [0.159, 8.461, 12.1], [6.914, 7.277, 14.449], [6.324, 5.514, 17.133], [1.118, 8.866, 15.153], [4.854, 6.564, 20.536], [6.513, 4.272, 18.061], [1.466, 7.97, 11.611], [5.556, 0.842, 15.578], [7.987, 6.964, 15.473], [1.766, 6.493, 11.894], [1.609, 4.62, 14.142], [8.537, 8.451, 13.149], [2.338, 7.91, 15.566]]}, "notes_on_the_results": {"known_limit": "Where our DFT code holds a lanthanide's 4f shell in the core, it uses pslibrary's PAW files with an added f projector. That projector was set by agreement with VASP, so a repeat in VASP isn't wholly independent. "}, "run_times": ["melt and quench of 2 cells with the learned potential PET-MAD, 64 runs (170 atoms): 2,153 to 7,219 s each on 4 vCPUs (AMD EPYC, Intel Xeon).", "r²SCAN relaxation in our DFT code, 128 runs (170 atoms): 154 to 1,458 s each on 16 vCPUs (AMD EPYC, Intel Xeon).", "HSE06 single point in our DFT code, 4 runs (170 atoms): 589 to 889 s each on 16 vCPUs (AMD EPYC, Intel Xeon)."]}